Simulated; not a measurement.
{"formula": "NaLi2CeBi2", "space_group": "P-3m1", "property": "band gap", "method": {"name": "HSE06, without phonons or spin–orbit coupling", "program": "dft", "known_error": "We have no test on such magnets, and in our tests on 44 magnetic insulators of 3d metals HSE06 missed the measured gap by 0.7 eV on average."}, "notes": ["Whether the gap is direct is judged in the zone of the magnetic cell, which is twice as large as the crystal's primitive cell and folds its bands.", "Spin–orbit coupling, which is left out, may narrow or close this gap.", "In our tests on 266 insulators with bismuth, it took 0.45 eV off the gap in the median, and up to 1.7.", "HSE06 with spin–orbit coupling isn't set up here for magnets.", "The remaining notes are on the crystal's structure and ground state.", "r²SCAN leaves the 4f electron of trivalent Ce at the Fermi level, which can make an insulator a metal. A partly filled 4f shell has several states in r²SCAN, and a calculation can end in one that is up to 0.1 eV per atom above the lowest.", "The ground state's two gaps alone don't show whether spin–orbit coupling has inverted the bands.", "r²SCAN+rVV10 can choose the wrong magnetic order, or give one to a crystal that really has none."], "structure": {"cell": {"a": 4.781, "c": 7.652}, "sites": [["Na", "1a", 0, 0, 0], ["Li", "2d", "1/3", "2/3", 0.1565], ["Ce", "1b", 0, 0, 0.5], ["Bi", "2d", "1/3", "2/3", 0.7463]], "relaxed_in": "r²SCAN+rVV10", "starting_structure": "a calculated one, made by putting other elements into a structure from the Materials Project or the Crystallography Open Database and relaxing it with the learned potential PET-OMat"}, "values": {"band_gap_eV": 0.53, "gap_type": "indirect", "least_direct_gap_eV": 0.72, "band_gap_with_spin_orbit_eV": null}, "ground_state": {"method": "r²SCAN+rVV10", "program": "dft", "energy_above_hull_meV_per_atom": 0, "band_gap_eV": 0.7, "band_gap_with_spin_orbit_eV": 0.38, "magnetic_order": "antiferromagnetic"}, "run_times": {"this_property": ["HSE06 single point with band energies, 2 runs (12 atoms, 45 k-points, bands at 7 k-points, spin-polarised): 6.2 to 6.5 min each on 16 vCPUs (AMD EPYC).", "PBEsol+U single point, 2 runs (12 atoms, 12 k-points, spin-polarised): 7 to 46 s each on 4 vCPUs (AMD EPYC).", "PBEsol+U search for the lowest filling of the orbitals (12 atoms, 12 k-points, spin-polarised, light settings): 32 s on 4 vCPUs (AMD EPYC).", "Together these used 3.5 vCPU-hours."]}}